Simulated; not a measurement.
{"formula": "Ba4Ca5", "space_group": "I4/mmm", "property": "orbital make-up of the electronic states", "method": {"name": "r²SCAN, with Löwdin's projections of the states", "program": "our DFT code", "known_error": "In our tests on 61 crystals, our DFT code and VASP agreed within 0.05 eV on a centre and 1 point on a share nine times in ten, but another choice of orbitals often changes a share by 10 to 60% of itself, and typically moves a centre by 0.1 eV, or by 0.3 for an early metal's d and 0.7 for a metal's p."}, "notes": ["Our DFT code projects the states on free atoms' orbitals, made orthogonal by Löwdin's method, and our own script averages over energy, so counts and shares are approximate."], "caution": "Some of these results are doubtful; see the notes after them.", "structure": {"cell": {"a": 12.537, "c": 6.153}, "sites": [["Ba", "8i", 0.3213, 0, 0], ["Ca", "2a", 0, 0, 0], ["Ca", "8h", 0.3426, 0.3426, 0]], "relaxed_in": "r²SCAN", "starting_structure": "a calculated one from the Alexandria database"}, "values": {"filled_shells": null, "shares_at_the_fermi_level_percent": null}, "ground_state": {"method": "r²SCAN", "program": "our DFT code", "energy_above_hull_meV_per_atom": 36, "magnetic_order": "antiferromagnetic"}, "notes_on_the_results": {"notes": ["A run for this analysis departs from the ground state's: a moment differs by 0.23 μB. So one of the two isn't converged, or they are in different states. For that reason its figures, which follow, don't count as the crystal's values. Filled states per atom, of the shells that this analysis covers, with their centre, and in brackets their mean energies around the 10% and the 90% mark: Ba 5p, 6.0 electrons at −14.54 eV (−14.69 to −14.43). Energies are from the Fermi level, and states are counted down to −17 eV. A shell may have gaps between its marks, and a little weight in a distant band can pull either one far out.", "A run for this analysis departs from the ground state's: a moment differs by 0.23 μB. So one of the two isn't converged, or they are in different states. For that reason its figures, which follow, don't count as the crystal's values. States at the Fermi level, per eV and per atom of each element: Ba 5d 0.941 and Ca 3d 0.498. So the states there are 47% Ba 5d, 31% Ca 3d and 23% in other orbitals. The d shells of Ba and Ca are wide enough to take in part of their neighbours' states, so their shares can be too high. All the states, of both spins, per eV and atom: 0.898 at the Fermi level. Below it they average 1.050 over 0.3 eV and 0.902 over 1.5 eV, and above it 1.167 and 1.695. Within 1.5 eV of the Fermi level, and averaged over about 0.1 eV, that density is highest (2.00) at +0.90 eV. It is lowest (0.59) at the lower end of that range.", "The remaining notes are on the crystal's structure and ground state.", "Only some starts reach its moments, and DFT often gives such a metal moments that the real one lacks, so this one's may not be real.", "In its magnetic order, a distortion strains the crystal by up to 0.3% and shifts atoms by up to 0.01 Å, which is averaged out in the structure that is given."]}, "run_times": {"this_property": ["Our DFT code, r²SCAN single point with density of states, 4 runs (18 atoms, 384-point k-mesh for the density of states, spin-polarised): from 14 min (180 k-points) to 21 min (4×4×4 k-mesh) on 16 vCPUs (AMD EPYC), summing to 71 min.", "Our DFT code, r²SCAN single point with density of states, 2 runs (18 atoms, 180 k-points, 384-point k-mesh for the density of states, spin-polarised): 18 to 20 min each on 32 vCPUs (AMD EPYC).", "Together these used 39 vCPU-hours.", "Of these, the runs added for the analysis of the shells (methods run: r²SCAN) used 19 vCPU-hours.", "Of these, the runs added for the analysis of the Fermi level (methods run: r²SCAN) used 20 vCPU-hours.", "A calculation may also rest on runs that weren't added for it."]}}